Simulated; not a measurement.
{"formula": "NaBa2CeS4", "space_group": "P2/m", "property": "effective masses", "method": {"name": "r²SCAN+rVV10 without spin–orbit coupling or phonons, as the bare bands' conductivity masses, averaged over each edge's carriers at 300 K", "program": "The DFT code and BoltzTraP2 26.3.1", "known_error": "We have no test on magnets or on bands as narrow as its holes', whose masses depend strongly on the functional, and whose real carriers often hop as small polarons."}, "notes": ["A carrier's mass is the harmonic mean over directions.", "The distance to the next band is the least at one k-point, among the states within 0.1 eV of the edge.", "A density-of-states mass is that of one band with both spins which would hold as many carriers.", "The moments are held in their order, which a real crystal may have lost at 300 K. Another order, even of nearly the same energy, can halve or double a heavy mass.", "Values are capped at 50 mₑ. A heavier mass is only rough, and the interpolation's noise can make it far too light.", "Coordinates of k are in the reciprocal axes of the conventional cell.", "The remaining notes are on the crystal's structure and ground state.", "r²SCAN leaves the 4f electron of trivalent Ce at the Fermi level, which can make an insulator a metal. A partly filled 4f shell has several states in r²SCAN, and a calculation can end in one that is up to 0.1 eV per atom above the lowest.", "Beside the open 4f shell of trivalent Ce, Eu or Yb, the gap in r²SCAN+rVV10 usually opens at the 4f levels, and was 4 to 8 times too narrow in our tests on five oxides.", "r²SCAN+rVV10 can choose the wrong magnetic order, or give one to a crystal that really has none."], "caution": "Some of these results are doubtful; see the notes after them.", "values": {"electron_mass_mₑ": 0.57, "electron_masses_by_direction_mₑ": {"along [101]": 0.39, "along b": 0.43, "along [10−1]": 2.8}, "electron_density_of_states_mass_mₑ": 0.47, "effective_density_of_conduction_states_at_300_K_per_cm3": 8.2e+18, "conduction_bottom_at": "Γ", "distance_to_the_next_conduction_band_of_its_spin_eV": 0.72, "distance_to_the_conduction_bottom_of_the_other_spin_eV": 0.1, "hole_mass_mₑ": "over 50", "hole_masses_by_direction_mₑ": {"along b": 39, "at 4° from [101]": "over 50", "at 4° from [10−1]": "over 50"}, "hole_density_of_states_mass_mₑ": 18, "effective_density_of_valence_states_at_300_K_per_cm3": 1.8e+21, "valence_top_at": "zone-boundary point k = (0.5, 0.5, −0.5)", "distance_to_the_next_valence_band_of_its_spin_eV": 1.45, "distance_to_the_valence_top_of_the_other_spin_eV": 1.49}, "structure": {"cell": {"a": 7.404, "b": 4.341, "c": 7.46, "beta": 108.84}, "sites": [["Na", "1a", 0, 0, 0], ["Ba", "1f", 0, 0.5, 0.5], ["Ba", "1g", 0.5, 0, 0.5], ["Ce", "1e", 0.5, 0.5, 0], ["S", "2m", 0.2647, 0, 0.7763], ["S", "2n", 0.2575, 0.5, 0.2302]], "relaxed_in": "r²SCAN+rVV10", "starting_structure": "a calculated one from the Alexandria database"}, "ground_state": {"method": "r²SCAN+rVV10", "program": "dft", "energy_above_hull_meV_per_atom": 59, "magnetic_order": "ferromagnetic", "kind_of_order_is_decided_in_this_method": false}, "notes_on_the_results": {"notes": ["Holes, whose edge lies at the zone-boundary point k = (0.5, 0.5, −0.5): 39.0 mₑ along b, 700 at 4° from [101] and 1400 at 4° from [10−1], with a harmonic mean of 110. Their density-of-states mass, that of one band with both spins which would hold as many carriers as all their valleys do, is 17.5 mₑ. At the edge's own wavevector, the next band of its spin lies 1.74 eV lower. Among the states within 0.1 eV of the edge, that vertical distance falls to about 1.45 eV. The other spin's edge lies about 1.49 eV lower.", "HSE06 puts the valence top at Γ, so the holes' masses may differ from these.", "The gap of these bands, 0.37 eV, is well under HSE06's, 2.42, so their edges may be other states than the real ones, or have other shapes.", "The conduction band may be cerium's 4f, which r²SCAN misplaces.", "The remaining notes are on the crystal's structure and ground state.", "The magnetic order is undecided, since the lowest states are too close to rank with confidence."]}, "run_times": {"this_property": ["r²SCAN+rVV10 single point with band energies, 7 runs (8 atoms, 200 k-points, spin-polarised): from 21 s (bands at 1 k-point) to 84 s (bands at 320 k-points) on 16 vCPUs, summing to 6.0 min.", "BoltzTraP2, band interpolation and Boltzmann transport (8 atoms, 5 bands, 514 irreducible k-points): 28 s on 4 vCPUs (AMD EPYC).", "Together these used 98 vCPU-minutes."]}}